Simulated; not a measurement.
{"title": "On fluorinated anatase TiO₂(101), with 10.3 F per nm², one Ti atom takes 4 I in exchange for the surface's halide", "sort": "ligand exchange", "process": "A model of a step in thermal atomic layer etching. Materials and reagents are varied systematically, so this pair needn't be a known or workable etch.", "surface": "fluorinated anatase TiO₂(101), with 10.3 F per nm². The reacting atom is one of the top Ti atoms, chosen for its bonds to F. It starts with 4 O and 2 F as neighbours, of which 1 F is terminal.", "notation": "Each energy is that of its equation's right side less the left, so it's negative where energy is released. What isn't in square brackets is a gas.", "series": [{"series": "On fluorides and fluorinated surfaces, a metal atom takes 4 I in exchange for the surface's halide", "what_changes": "the surface", "here": "fluorinated anatase TiO₂(101), with 10.3 F per nm²"}, {"series": "On fluorinated anatase TiO₂(101), with 10.3 F per nm², one Ti atom takes 4 of an anionic ligand in exchange for the surface's halide", "what_changes": "the ligand", "here": "I"}, {"series": "On fluorinated anatase TiO₂(101), with 10.3 F per nm², one Ti atom takes one I after another", "what_changes": "their number", "here": 4}, {"series": "On fluorides and fluorinated surfaces, a metal atom takes as many I as its valence", "what_changes": "the surface", "here": "fluorinated anatase TiO₂(101), with 10.3 F per nm²"}], "method": {"slab": "The slab was cut from the bulk crystal, with 4 corrugated layers, of which the lowest is held. Some of the top layer's O were each exchanged for two F, at places that were sought with the learned potential PET-MAD and ranked in r²SCAN+rVV10. Its back has the same ending, which is held too. For this record DFT relaxed all but the 42 held atoms of the slab's 156 (Ti₄₈O₈₄F₂₄), in a periodic cell of 11.33 by 10.25 Å at 90° (1.16 nm²) that is 35 Å high.", "dft": "Plane-wave PAW DFT in our DFT code, with a cutoff of 570 eV (around which the plane waves fade out), a 2×2 mesh of k-points shifted from Γ by 0.5 and 0.5 of a step, Gaussian smearing of 0.02 eV and a dipole correction. Each gas is one molecule in a box, at the same cutoff. Structures were converged on r²SCAN+rVV10's own forces, to 0.03 eV/Å unless a doubt says otherwise, by our optimiser, in which a learned potential only chooses the next point. Each energy is then a single point with a search for lower electronic states, magnetic ones included. The values in HSE06-D3(BJ), rev-vdW-DF2, RPBE and ωB97M-V are such single points on r²SCAN+rVV10's structures, and not those methods' own minima or saddles. RPBE has no dispersion term, so can put a state that dispersion binds, as it does a large adsorbed molecule, far too high.", "search": "Each changed surface was searched with the potential PET-MAD-S 1.6, learned from r²SCAN without spin, with D3(BJ) added, in 576 relaxations from random starts, short hot dynamics, ligands placed anew and hops of anions. Only forms in which every ligand is whole and bonded to the reacting atom, and no other metal atom has moved by over 1.6 Å, were counted. Those counts include a deeper search, from new starts and with more moves of anions, for the surface without its Ti atom and 4 F. The vacancy was also searched without the limit on moves, which found nothing over 0.1 eV below the given form. More starts were then made from these states' forms and their relatives' (with other ligands, or more or fewer, on this slab or a like one), and most were first relaxed and ranked with a second learned potential. Such a start led DFT to the given form of [the surface without its Ti atom and 4 F]. This record's counts and times leave out that ranking, and the starts that weren't kept. Molecules' shapes and spins were searched with the learned potential OrbMol-v2. DFT relaxed the lowest one or few of each, and its own lowest is given. A lower form may exist."}, "known_errors": ["This sort missed our check against the temperatures at which chlorosilanes and TiCl₄ begin to etch fluoride powders, which tests only an order. Over 17 cases, the energy of an atom's whole removal from one flat face in r²SCAN+rVV10 put 28 of 38 like pairs (74%) in the measured order, where the mark was 75% and chance gives 50%. Those cases rest on seven slabs, and no other ligand or sort of surface was tested.", "A search with twice the effort and another seed led DFT to a form of one of the changed surfaces over 0.1 eV lower in 11 of 46 repeated cases (by up to 1.33 eV). Those repeats were made without any deeper search. On halides, slabs with 1.5 to 2.1 times the atoms changed 12 cases' energies by 0.076 eV on average (2.1% of their mean size), and by at most 0.22. VASP, on the same structures and where it found the same total moments, changed 26 cases' energies by 0.035 eV on average (1.3% of their mean size), and by at most 0.18. A finer k-mesh changed 24 cases' energies by 0.007 eV on average (0.2% of their mean size), and by at most 0.08.", "With two or more ligands on the atom, one search alone can miss a far lower form. ", "Molecules and crystals passed our check of the changes between like cases, against measured or tabulated enthalpies, which include the vibrations that these energies lack. r²SCAN+rVV10's mean errors, with their shares of the enthalpies' mean size, were 0.17 eV (5%) for 19 sublimations of halides, 0.10 eV (9%) for 13 gaseous dimers and adducts, 0.31 eV (33%) for 9 gas reactions that each exchange two to four F for Cl (half of it from InF₃ alone) and 0.33 eV (35%) for 4 reactions that form gaseous acetylacetonates. In the first two groups its values mostly lie above the enthalpies. On r²SCAN+rVV10's structures the four shares were 4, 8, 50 and 52% in HSE06-D3(BJ); 11, 10, 39 and 46% in rev-vdW-DF2; 43, 42, 41 and 53% in RPBE; 4, 5, 35 and 24% in ωB97M-V.", "Energies are electronic ones, extrapolated to no smearing, with no zero-point, thermal or entropy terms and no spin–orbit coupling. They hold for this slab and coverage, and the slab's size wasn't varied for this case.", "These are differences between minima. No barrier was calculated, nor any decomposition of the ligands, and each gas is the one written molecule, though some would condense or form larger ones."], "values": [{"quantity": "energy for the atom to leave as its plain halide", "definition": "[the starting surface] → [the surface without its Ti atom and 4 F] + TiF₄", "eV": {"r²SCAN+rVV10": 3.5, "HSE06-D3(BJ)": 3.53, "rev-vdW-DF2": 2.78, "RPBE": 1.11, "ωB97M-V": 3.47}, "agreement": "The 4 methods with dispersion agree on the sign, and span 0.75 eV, or 21% of r²SCAN+rVV10's value. RPBE, without dispersion, has the same sign as r²SCAN+rVV10."}, {"quantity": "energy of the whole removal from this site", "definition": "[the starting surface] + 4 HI → [the surface without its Ti atom and 4 F] + TiI₄ + 4 HF", "eV": {"r²SCAN+rVV10": 4.68, "HSE06-D3(BJ)": 4.31, "rev-vdW-DF2": 4.0, "RPBE": 2.42, "ωB97M-V": 4.97}, "agreement": "The 4 methods with dispersion agree on the sign, and span 0.97 eV, or 21% of r²SCAN+rVV10's value. RPBE, without dispersion, has the same sign as r²SCAN+rVV10."}, {"quantity": "energy of the whole removal from this site by that reagent", "definition": "[the starting surface] + 4 SiI₄ → [the surface without its Ti atom and 4 F] + TiI₄ + 4 SiFI₃", "eV": {"r²SCAN+rVV10": 2.39, "HSE06-D3(BJ)": 2.82, "rev-vdW-DF2": 1.99, "RPBE": 0.49, "ωB97M-V": 2.67}, "agreement": "The 4 methods with dispersion agree on the sign, and span 0.83 eV, or 35% of r²SCAN+rVV10's value. RPBE, without dispersion, has the same sign as r²SCAN+rVV10."}], "notes": ["In 144 relaxations, from the site as it was prepared, the potential found no minimum for the Ti atom with 3 I on it, or for a state on the way to it. Most often a ligand broke up or bonded to another atom than a metal's. So the values that need it aren't given.", "In 144 relaxations, from the site as it was prepared, the potential found no minimum for the Ti atom with 4 I on it, or for a state on the way to it. Most often a ligand broke up or bonded to another atom than a metal's. So the values that need it aren't given.", "Around the vacancy, 1 of the surface's own O has changed site. That state's energy includes this, on which the methods can differ much."], "states": {"about": "All of these are r²SCAN+rVV10's, unless a key names another method. An atom's number is its place in the cell, and a bonded neighbour is any atom within about 1.3 times the sum of the covalent radii. A slab's gap and edges are those of the whole thin slab at its k-points, surface states and underside included, so they aren't the material's own. Those points omit Γ, so they can overstate even the slab's gap, and serve only to compare states. Where a molecule has no bound empty level, its LUMO is a state of its box. The dipole is the whole cell's, and is positive where its positive end is on top. Numbers differ from state to state. Positions are those of the reacting atom, its ligands and their bonded neighbours, or of the atoms around a vacancy, with the vacuum along +z.", "each": [{"state": "the starting surface", "formula": "Ti₄₈O₈₄F₂₄", "bonded_neighbours_Å": {"Ti144": "F156 1.75, F150 1.99, O138 1.93, O137 1.93, O131 1.97, O118 2.07"}, "bonds_that_tie_it_to_the_surface_Å": {"Ti144": [1.93, 1.93, 1.97, 1.99, 2.07]}, "bader_charges_e": {"Ti144": 2.42}, "gap_eV": {"r²SCAN+rVV10": 2.98, "HSE06-D3(BJ)": 4.13}, "band_edges_from_the_vacuum_eV": {"r²SCAN+rVV10": {"highest_filled": -9.61, "lowest_empty": -6.63}, "HSE06-D3(BJ)": {"highest_filled": -10.48, "lowest_empty": -6.35}}, "dipole_e_Å": -0.02, "positions_Å": "O118 7.54 7.32 17.61; O131 7.54 4.38 18.50; O137 9.43 5.88 19.04; O138 5.65 5.88 19.03; Ti144 7.54 6.17 19.33; F150 7.54 8.07 19.91; F156 7.54 5.75 21.02"}, {"state": "HI", "formula": "HI", "bonded_neighbours_Å": {"H1": "I2 1.61"}, "bader_charges_e": {"H1": -0.06, "I2": 0.06}}, {"state": "HF", "formula": "HF", "bonded_neighbours_Å": {"H1": "F2 0.92"}, "bader_charges_e": {"H1": 0.72, "F2": -0.72}}, {"state": "the surface without its Ti atom and 4 F", "formula": "Ti₄₇O₈₄F₂₀", "other_starts_relaxed_by_dft_lie_higher_by_eV": [0.09, 0.11, 0.27], "bonded_neighbours_Å": {"F151": "Ti123 1.98, Ti141 2.00", "O138": "Ti121 1.79, Ti140 1.85", "O118": "Ti124 1.79, Ti108 1.86", "O131": "Ti123 1.77, Ti121 1.84", "Ti123": "O131 1.77, O111 1.88, O115 1.97, O130 2.08, F151 1.98, F147 1.98", "Ti124": "O114 1.78, O118 1.79, O129 1.93, O127 1.93, O135 2.14", "Ti140": "O120 1.80, O137 1.84, O138 1.85, O134 1.94, O128 2.07", "Ti141": "F148 1.76, F151 2.00, F144 2.04, O134 1.86, O130 1.89, O117 2.06"}, "gap_eV": {"r²SCAN+rVV10": 2.94, "HSE06-D3(BJ)": 4.1}, "dipole_e_Å": 0.5, "positions_Å": "O118 18.85 7.41 17.59; Ti123 9.31 3.95 18.30; Ti124 18.87 9.12 18.12; O131 7.54 3.99 18.49; O138 16.89 5.73 19.19; Ti140 15.12 6.24 19.05; Ti141 11.41 6.06 19.31; F151 9.44 5.80 19.01"}, {"state": "TiI₄", "formula": "TiI₄", "bonded_neighbours_Å": {"Ti1": "I3 2.54, I4 2.54, I5 2.54, I2 2.54"}, "bader_charges_e": {"Ti1": 1.68, "I2": -0.42, "I3": -0.42, "I4": -0.42, "I5": -0.42}, "homo_lumo_gap_eV": {"r²SCAN+rVV10": 2.63, "HSE06-D3(BJ)": 3.38}, "positions_Å": "Ti1 8.43 7.69 7.67; I2 9.78 6.12 6.19; I3 6.20 6.60 8.24; I4 9.72 8.15 9.82; I5 8.02 9.88 6.44"}, {"state": "TiF₄", "formula": "TiF₄", "bonded_neighbours_Å": {"Ti1": "F4 1.75, F5 1.75, F3 1.75, F2 1.75"}, "bader_charges_e": {"Ti1": 2.42, "F5": -0.61}}, {"state": "SiI₄", "formula": "SiI₄", "bonded_neighbours_Å": {"Si1": "I5 2.44, I3 2.44, I2 2.44, I4 2.44"}, "bader_charges_e": {"Si1": 2.04, "I5": -0.51}}, {"state": "SiFI₃", "formula": "SiI₃F", "bonded_neighbours_Å": {"Si1": "F2 1.58, I5 2.42, I3 2.42, I4 2.42"}, "bader_charges_e": {"Si1": 2.5, "F2": -0.87, "I5": -0.54}}]}, "run_times": ["r²SCAN+rVV10 relaxation in our DFT code, with the learned potential PET-MAD choosing the steps, 9 runs (151 to 156 atoms): 128 to 523 s each on 16 vCPUs (AMD EPYC, AMD EPYC 9755, Intel Xeon).", "r²SCAN+rVV10 single point in our DFT code, with a search for lower electronic states, 9 runs (151 to 156 atoms): 358 to 902 s each on 16 vCPUs (AMD EPYC, AMD EPYC 9755, Intel Xeon).", "search for low forms with the learned potential PET-MAD and D3(BJ), 7 runs (151 to 156 atoms): 1,066 to 4,584 s each on 16 vCPUs (AMD EPYC, Intel Xeon).", "search for low forms with the learned potential PET-MAD and D3(BJ) (156 atoms): 3,564 s on 32 vCPUs (AMD EPYC).", "rev-vdW-DF2 single point in our DFT code, with a search for lower electronic states, 3 runs (151 to 156 atoms): 239 to 424 s each on 16 vCPUs (AMD EPYC 9755, Intel Xeon).", "RPBE single point in our DFT code, with a search for lower electronic states, 3 runs (151 to 156 atoms): 280 to 353 s each on 16 vCPUs (AMD EPYC, AMD EPYC 9755).", "HSE06-D3(BJ) single point in our DFT code, with a search for lower electronic states (156 atoms): 48 s on one H200.", "ωB97M-V single point in our DFT code, with a search for lower electronic states (156 atoms): 125 s on one H200.", "search for a molecule's low forms with the learned potential OrbMol-v2, 6 runs (2 to 5 atoms): 9 to 18 s each on 8 vCPUs (AMD EPYC, Intel Xeon).", "r²SCAN+rVV10 relaxation of a molecule in our DFT code, with the learned potential OrbMol-v2 choosing the steps, 6 runs (2 to 5 atoms): 12 to 35 s each on 16 vCPUs (AMD EPYC).", "r²SCAN+rVV10 single point of a molecule in our DFT code, with a search for lower electronic states, 6 runs (2 to 5 atoms): 32 to 70 s each on 8 vCPUs (AMD EPYC).", "rev-vdW-DF2 single point of a molecule in our DFT code, with a search for lower electronic states, 6 runs (2 to 5 atoms): 18 to 37 s each on 8 vCPUs (AMD EPYC).", "RPBE single point of a molecule in our DFT code, with a search for lower electronic states, 6 runs (2 to 5 atoms): 9 to 23 s each on 8 vCPUs (AMD EPYC, Intel Xeon).", "HSE06-D3(BJ) single point of a molecule in our DFT code, with a search for lower electronic states, 2 runs (2 atoms): 19 to 23 s each on 8 vCPUs (AMD EPYC).", "ωB97M-V single point of a molecule in our DFT code, with a search for lower electronic states, 2 runs (2 atoms): 66 to 90 s each on 8 vCPUs (AMD EPYC).", "HSE06-D3(BJ) single point in our DFT code, with a search for lower electronic states, 2 runs (151 atoms): 55 s each on one H100.", "ωB97M-V single point in our DFT code, with a search for lower electronic states, 2 runs (151 atoms): 136 to 137 s each on one H100.", "HSE06-D3(BJ) single point of a molecule in our DFT code, with a search for lower electronic states (5 atoms): 10 s on one H100.", "ωB97M-V single point of a molecule in our DFT code, with a search for lower electronic states (5 atoms): 15 s on one H100.", "HSE06-D3(BJ) single point of a molecule in our DFT code, with a search for lower electronic states, 3 runs (5 atoms): 11 to 17 s each on one H200.", "ωB97M-V single point of a molecule in our DFT code, with a search for lower electronic states, 3 runs (5 atoms): 10 to 20 s each on one H200."]}